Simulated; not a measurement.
{"formula": "K3LiMo2O8", "space_group": "P-3m1", "property": "Bader charges", "method": {"name": "r²SCAN, with Bader's analysis of the density", "program": "our DFT code", "known_error": "In our tests on over 100 crystals, our DFT code's and VASP's mean charges of an element differed by 0.01 e in the median, and by about 0.3 e at most, in perchlorates, where our DFT code's match a calculation with all the electrons."}, "notes": ["A Bader charge is not an oxidation state: in a salt it's usually smaller, and in an alloy it also counts how the atoms share the space.", "Our own script averages the atoms' charges, and gives any maximum of the density on a bond between two like atoms of a non-metal or metalloid to those atoms.", "The remaining notes are on the crystal's structure and ground state.", "In a wide-gap oxide of Ti, V, Nb, Ta, Mo or W, the gap in r²SCAN is typically 0 to 15% below the measured edge of absorption, by our tests."], "values": {"mean_charges_e": {"K": 0.87, "Li": 0.93, "Mo": 2.65, "O": -1.1}, "mean_basin_volumes_Å3": {"K": 18.7, "Li": 3.5, "Mo": 10.9, "O": 17.6}}, "structure": {"cell": {"a": 5.85, "c": 7.508}, "sites": [["K", "1a", 0, 0, 0], ["K", "2d", "1/3", "2/3", 0.3473], ["Li", "1b", 0, 0, 0.5], ["Mo", "2d", "1/3", "2/3", 0.7754], ["O", "2d", "1/3", "2/3", 0.0095], ["O", "6i", 0.1708, 0.8292, 0.6877]], "relaxed_in": "r²SCAN", "starting_structure": "a calculated one from the Alexandria database"}, "ground_state": {"method": "r²SCAN", "program": "our DFT code", "energy_above_hull_meV_per_atom": 26, "magnetic_order": "none"}, "run_times": {"this_property": ["Our DFT code, r²SCAN single point with Bader charges (14 atoms, 240 k-points): 21 s on 4 vCPUs (Intel Xeon)."]}}